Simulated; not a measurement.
{"material": "amorphous SiO₂/largely crystalline HfO₂ with an oxide layer of 75% Sr and 25% Mo", "family": "dipole layers between amorphous silica and largely crystalline hafnia", "design": {"dopant": "Sr", "codopant": "Mo", "share": 25}, "added_cations_1e14_per_cm2": {"Mo": 1.81, "Sr": 5.44}, "method": "Learned potentials made this structure. NEP89 quenched the two films, and PET-MAD relaxed them, and then, with every mass set to 25 u, melted the middle of the stack at 5000 K, held it at 3200 K for 4.5 ps, cooled it to 1400 K in 9 ps and then to 100 K, and relaxed it. r²SCAN at 500 eV (PAW, Γ point, dipole correction) then relaxed it for up to 12 steps, towards 0.12 eV/Å. Atoms tagged 0 stayed where the potentials put them, and those tagged 2 moved as one body. The undoped stacks' and crystalline oxides' values were calculated beforehand in the DFT code, with the same PAW files. A threshold shift is the vacuum step of a blank, which is the same stack with a layer of HfO₂, less this stack's.", "check_against_measurements": "This method missed its check: for six elements, differences between mean shifts were 0.32 V off, where 0.25 was allowed and predicting no change gives 0.44. That supports a large change's direction, and not its size. The other quantities are unchecked. No measured shift was compared for Mo. Measured with Sr alone, in other stacks: the most negative of five caps of unknown dose (Kirsch et al., Applied Physics Letters, 2008), whose shifts were 0.25 to 0.6 V in size (Sivasubramani et al., VLSI Symposium 2007).", "limits": "There is no silicon channel, gate metal or fixed charge, and the layer was put at the interface by hand. The potentials have no explicit long-range electrostatics. PET-MAD's energies favour large dipoles more than r²SCAN's do, so it probably exaggerates differences between layers. The slab's free faces can set its gap. The melt's height is fixed by an assumed volume for each oxide, which the added thickness mostly repeats.", "note": "This is one small glass. Its step scatters from glass to glass by 0.6 to 1.2 V, depending on the layer, so only the mean of many is a prediction. A state's shares are as the DFT code divides it among the atoms, and another division would give other shares.", "zero_of_the_shifts": "The blank only adds HfO₂ to HfO₂, which should shift nothing, yet its vacuum step lies 0.26 ± 0.05 V from that of the stack with no layer, for an unknown cause. So the zero of these shifts is unsure by about that much, and those from the blank were mostly more negative than the measured ones.", "threshold_shift_of_all_cells_V": {"mean": -0.851, "standard_error": 0.081, "cells": 127, "mean_from_the_stack_with_no_layer": -0.588}, "r2SCAN": {"vacuum_step_hafnia_less_silica_eV": -2.065, "slab_gap_eV": 2.742, "highest_filled_state_shares": {"O": 0.94, "Si": 0.04, "Hf": 0.0, "Sr": 0.02, "Mo": 0.0}, "lowest_empty_state_shares": {"O": 0.41, "Si": 0.0, "Hf": 0.03, "Sr": 0.02, "Mo": 0.54}, "threshold_shift_V": 0.713, "largest_force_left_eV_per_angstrom": 0.075, "dopants": {"Mo": {"effective_coordination_number": 3.93, "oxygen_bond_angstrom": 1.765, "share_of_its_oxygens_on_Si": 0.0, "share_of_its_oxygens_on_Hf": 0.38}, "Sr": {"effective_coordination_number": 4.72, "oxygen_bond_angstrom": 2.522, "share_of_its_oxygens_on_Si": 0.43, "share_of_its_oxygens_on_Hf": 0.43}}, "Si_O_Si_bridges": 44, "oxygens_on_one_Si": 8, "O_O_bonds": 0}, "structure_from_the_learned_potentials": {"cell_angstrom": [10.5, 10.5, 29.0], "elements": "O O O O Si O O Si O Si O Si O O O O O Si Si O O Si Si Si O Si O O O Si O O O Si Si O O O Si O Si O O Si O Si O O Si O O O O O Si O O O O O O Si O Si Si O O O Si O O Si O O Hf O O O O O Hf O Hf Hf O O O Hf Hf O Hf Hf O O Hf Hf O O O O O O O O O Hf O O Hf Hf O O O O O O O Hf O O O Hf Hf Hf O Hf Hf O O O Hf O O O Hf O O O Hf O Hf O Hf O Sr O O Sr O Sr O Sr O O Mo Sr O Mo O O O O Sr O", "tags": "11101010110011101010101001111111010100000111000000000001100111001111000111221212221211212222211111112212122121221211212111211122221221122111212211111111111111111111", "positions_angstrom": [[2.198, 5.395, 15.067], [7.947, 8.055, 9.688], [9.965, 2.182, 11.92], [5.884, 2.443, 5.308], [0.788, 1.498, 12.554], [0.564, 1.267, 5.223], [7.262, 2.907, 13.546], [8.22, 1.629, 8.108], [9.078, 5.942, 8.779], [2.218, 5.422, 10.067], [4.979, 0.571, 7.074], [3.121, 4.092, 7.491], [7.065, 8.012, 12.212], [0.775, 9.083, 9.771], [1.673, 8.155, 12.303], [8.508, 2.124, 5.069], [9.605, 8.804, 11.733], [9.2, 8.319, 5.686], [1.828, 8.343, 8.8], [8.0, 7.351, 5.08], [5.549, 0.939, 9.624], [5.835, 0.018, 8.327], [8.331, 7.872, 11.298], [1.862, 1.843, 8.586], [3.276, 1.653, 5.44], [4.554, 7.886, 8.81], [8.474, 1.685, 9.688], [3.182, 4.748, 8.961], [0.662, 4.946, 10.242], [1.219, 1.289, 15.498], [8.91, 3.93, 10.433], [1.983, 6.891, 9.51], [7.012, 6.582, 7.357], [9.603, 5.379, 10.18], [3.934, 6.487, 5.978], [3.31, 8.965, 9.039], [9.583, 1.3, 7.305], [5.411, 6.386, 5.284], [4.66, 1.943, 6.258], [0.157, 7.94, 5.036], [6.974, 6.236, 5.755], [1.052, 0.129, 11.806], [3.036, 1.618, 9.616], [9.701, 2.477, 10.369], [1.915, 0.639, 7.494], [9.534, 1.0, 5.702], [1.792, 3.168, 7.623], [2.84, 7.321, 5.119], [8.152, 7.243, 8.317], [7.395, 0.229, 7.92], [2.162, 9.77, 5.233], [4.149, 7.168, 7.42], [7.429, 4.682, 5.437], [3.195, 5.057, 6.203], [1.643, 8.293, 5.616], [4.12, 0.207, 11.707], [4.876, 7.002, 10.077], [9.048, 9.944, 5.435], [7.467, 2.858, 7.35], [8.94, 6.289, 11.362], [4.523, 2.84, 11.253], [4.293, 1.293, 10.604], [4.41, 3.12, 7.347], [1.981, 0.748, 5.849], [3.321, 3.514, 12.166], [0.526, 2.12, 9.52], [5.747, 8.936, 8.474], [2.044, 2.538, 12.405], [7.337, 3.072, 5.742], [9.196, 7.953, 7.289], [1.437, 8.235, 7.213], [0.702, 9.084, 11.43], [7.353, 2.207, 16.431], [0.391, 8.589, 20.261], [2.164, 0.602, 23.536], [0.412, 7.0, 23.96], [5.686, 3.748, 18.362], [2.168, 9.849, 21.951], [7.139, 7.152, 16.35], [5.665, 9.856, 21.948], [9.164, 0.603, 23.534], [5.665, 7.329, 22.149], [9.371, 9.944, 19.856], [5.664, 0.606, 23.532], [0.708, 0.529, 19.655], [5.986, 1.218, 19.073], [5.664, 2.079, 22.142], [7.404, 2.558, 18.452], [7.416, 8.443, 22.432], [7.415, 4.56, 23.905], [5.664, 5.855, 23.537], [0.416, 3.188, 22.434], [3.916, 4.56, 23.908], [0.452, 5.97, 20.102], [0.498, 7.215, 18.211], [0.234, 2.152, 18.602], [0.163, 7.354, 16.212], [5.865, 8.864, 18.072], [8.809, 1.176, 19.04], [3.655, 0.329, 18.9], [0.415, 4.558, 23.905], [9.165, 7.324, 22.139], [2.124, 2.95, 18.52], [7.418, 7.003, 23.959], [4.604, 7.968, 14.912], [7.416, 3.192, 22.431], [2.165, 7.321, 22.146], [4.088, 3.8, 13.561], [3.914, 8.441, 22.436], [9.233, 4.905, 19.827], [7.415, 9.81, 23.907], [0.413, 9.808, 23.902], [7.523, 3.582, 20.262], [2.165, 2.071, 22.144], [0.266, 3.425, 20.28], [2.0, 8.566, 18.1], [3.913, 7.001, 23.964], [5.444, 4.977, 19.926], [9.166, 2.074, 22.144], [7.452, 8.968, 20.179], [3.958, 8.717, 20.363], [2.081, 4.76, 19.71], [3.914, 3.192, 22.433], [3.408, 3.934, 15.398], [9.168, 8.89, 18.145], [7.518, 7.648, 18.385], [2.164, 5.852, 23.537], [5.664, 4.607, 21.95], [3.914, 1.751, 23.96], [3.916, 9.81, 23.909], [5.516, 9.854, 19.739], [7.414, 1.753, 23.957], [9.162, 9.852, 21.949], [1.741, 2.818, 15.501], [4.117, 2.3, 18.569], [9.166, 4.601, 21.948], [0.415, 1.75, 23.963], [1.475, 5.493, 17.893], [2.214, 9.591, 19.731], [6.269, 5.893, 13.874], [9.164, 5.854, 23.531], [4.121, 2.355, 16.627], [0.416, 8.438, 22.431], [2.167, 4.6, 21.952], [9.677, 9.546, 15.811], [4.846, 5.371, 16.173], [8.16, 0.286, 14.458], [0.099, 4.817, 16.024], [2.899, 4.952, 11.49], [4.713, 8.496, 11.968], [9.264, 3.612, 18.155], [4.258, 10.178, 16.381], [3.941, 3.386, 20.334], [3.753, 5.873, 19.639], [7.054, 1.606, 14.714], [6.622, 4.519, 11.804], [9.098, 6.28, 18.307], [5.74, 6.633, 15.327], [2.048, 10.413, 15.545], [0.141, 1.259, 16.748], [0.362, 1.217, 14.099], [5.483, 0.869, 14.627], [2.018, 7.708, 14.642], [6.98, 6.233, 19.67]]}, "structure_after_r2SCAN": {"cell_angstrom": [10.5, 10.5, 29.0], "elements": "O O O O Si O O Si O Si O Si O O O O O Si Si O O Si Si Si O Si O O O Si O O O Si Si O O O Si O Si O O Si O Si O O Si O O O O O Si O O O O O O Si O Si Si O O O Si O O Si O O Hf O O O O O Hf O Hf Hf O O O Hf Hf O Hf Hf O O Hf Hf O O O O O O O O O Hf O O Hf Hf O O O O O O O Hf O O O Hf Hf Hf O Hf Hf O O O Hf O O O Hf O O O Hf O Hf O Hf O Sr O O Sr O Sr O Sr O O Mo Sr O Mo O O O O Sr O", "tags": "11101010110011101010101001111111010100000111000000000001100111001111000111221212221211212222211111112212122121221211212111211122221221122111212211111111111111111111", "positions_angstrom": [[2.079, 6.112, 14.873], [7.975, 8.077, 9.672], [9.924, 2.341, 11.886], [5.884, 2.443, 5.308], [0.725, 1.7, 12.577], [0.564, 1.267, 5.223], [7.161, 3.696, 13.388], [8.22, 1.629, 8.108], [9.095, 5.965, 8.741], [2.175, 5.478, 10.011], [4.979, 0.571, 7.074], [3.121, 4.092, 7.491], [7.086, 7.881, 12.11], [0.847, 9.289, 9.746], [1.808, 8.347, 12.194], [8.508, 2.124, 5.069], [9.659, 8.825, 11.694], [9.2, 8.319, 5.686], [1.823, 8.406, 8.796], [8.0, 7.351, 5.08], [5.52, 0.899, 9.653], [5.835, 0.018, 8.327], [8.41, 7.876, 11.251], [1.862, 1.843, 8.586], [3.276, 1.653, 5.44], [4.588, 7.866, 8.8], [8.486, 1.633, 9.687], [3.163, 4.848, 8.905], [0.663, 4.904, 10.181], [1.144, 1.952, 15.491], [8.883, 3.938, 10.258], [1.841, 6.956, 9.526], [7.012, 6.582, 7.357], [9.616, 5.357, 10.117], [3.934, 6.487, 5.978], [3.341, 8.919, 9.09], [9.583, 1.3, 7.305], [5.411, 6.386, 5.284], [4.66, 1.943, 6.258], [0.157, 7.94, 5.036], [6.974, 6.236, 5.755], [0.933, 0.238, 11.99], [3.047, 1.652, 9.609], [9.677, 2.508, 10.314], [1.915, 0.639, 7.494], [9.534, 1.0, 5.702], [1.792, 3.168, 7.623], [2.84, 7.321, 5.119], [8.152, 7.243, 8.317], [7.395, 0.229, 7.92], [2.162, 9.77, 5.233], [4.149, 7.168, 7.42], [7.429, 4.682, 5.437], [3.195, 5.057, 6.203], [1.643, 8.293, 5.616], [4.066, 0.306, 11.762], [4.942, 6.977, 10.072], [9.048, 9.944, 5.435], [7.467, 2.858, 7.35], [9.022, 6.302, 11.312], [4.481, 2.906, 11.271], [4.286, 1.361, 10.628], [4.41, 3.12, 7.347], [1.981, 0.748, 5.849], [3.299, 3.641, 12.136], [0.531, 2.098, 9.526], [5.76, 8.93, 8.471], [2.017, 2.673, 12.393], [7.337, 3.072, 5.742], [9.196, 7.953, 7.289], [1.437, 8.235, 7.213], [0.742, 9.229, 11.396], [7.229, 2.949, 16.288], [0.223, 9.377, 20.153], [2.002, 1.422, 23.419], [0.25, 7.82, 23.843], [5.546, 4.499, 18.245], [2.006, 10.668, 21.835], [6.897, 7.728, 16.341], [5.503, 10.676, 21.831], [9.001, 1.423, 23.417], [5.503, 8.149, 22.032], [9.213, 10.725, 19.74], [5.502, 1.426, 23.416], [0.544, 1.315, 19.575], [5.842, 1.97, 18.92], [5.502, 2.899, 22.026], [7.258, 3.321, 18.314], [7.254, 9.262, 22.315], [7.253, 5.38, 23.788], [5.502, 6.675, 23.42], [0.254, 4.008, 22.317], [3.754, 5.379, 23.792], [0.295, 6.755, 19.964], [0.344, 7.992, 18.101], [0.08, 2.933, 18.516], [0.006, 8.14, 16.098], [5.729, 9.626, 17.967], [8.654, 1.96, 18.944], [3.51, 1.106, 18.81], [0.252, 5.378, 23.788], [9.003, 8.144, 22.022], [1.971, 3.732, 18.415], [7.256, 7.822, 23.842], [4.432, 8.694, 14.965], [7.253, 4.012, 22.314], [2.002, 8.141, 22.029], [3.963, 4.133, 13.521], [3.751, 9.26, 22.319], [9.056, 5.692, 19.702], [7.253, 10.63, 23.79], [0.251, 10.628, 23.786], [7.364, 4.348, 20.143], [2.003, 2.891, 22.028], [0.107, 4.221, 20.172], [1.833, 9.335, 18.008], [3.75, 7.821, 23.847], [5.302, 5.734, 19.801], [9.004, 2.894, 22.028], [7.293, 9.734, 20.084], [3.794, 9.507, 20.253], [1.931, 5.552, 19.571], [3.752, 4.012, 22.317], [3.216, 4.6, 15.262], [8.989, 9.665, 18.033], [7.369, 8.397, 18.295], [2.002, 6.672, 23.421], [5.502, 5.427, 21.833], [3.752, 2.571, 23.843], [3.754, 10.629, 23.792], [5.358, 10.625, 19.623], [7.251, 2.573, 23.841], [9.0, 10.672, 21.832], [1.53, 3.52, 15.36], [3.965, 3.066, 18.465], [9.003, 5.421, 21.831], [0.252, 2.569, 23.846], [1.329, 6.279, 17.754], [2.055, 10.38, 19.61], [5.768, 6.478, 13.899], [9.002, 6.674, 23.414], [3.953, 3.095, 16.536], [0.253, 9.257, 22.314], [2.005, 5.42, 21.836], [9.48, 10.324, 15.696], [4.473, 6.078, 16.273], [7.981, 1.021, 14.287], [-0.052, 5.643, 15.835], [2.894, 5.057, 11.411], [4.571, 8.596, 11.923], [9.108, 4.388, 18.034], [4.293, 10.98, 16.239], [3.796, 4.176, 20.222], [3.62, 6.643, 19.503], [6.935, 2.397, 14.545], [6.35, 5.384, 11.65], [8.948, 7.058, 18.18], [5.424, 7.264, 15.39], [2.096, 11.176, 15.585], [0.056, 1.928, 16.724], [0.269, 1.605, 14.137], [5.345, 1.724, 14.449], [1.916, 8.473, 14.612], [6.874, 6.979, 19.602]]}, "run_times": ["melt and quench of 2 cells with the learned potential PET-MAD, 64 runs (164 atoms): 2,013 to 4,847 s each on 4 vCPUs (AMD EPYC, Intel Xeon).", "r²SCAN relaxation, 128 runs (164 atoms): 104 to 1,006 s each on 16 vCPUs (AMD EPYC, Intel Xeon).", "HSE06 single point, 4 runs (164 atoms): 482 to 941 s each on 16 vCPUs (AMD EPYC, Intel Xeon)."]}